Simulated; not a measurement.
{"formula": "Mn5Ga3", "space_group": "Cmmm", "property": "barrier to an atom's migration", "of": {"atom": "Mn", "mechanism": "vacancy", "path": "the easiest that leads in all three directions"}, "method": {"name": "r²SCAN in a supercell, on paths from nudged elastic bands in the learned potential PET-OMat", "program": "The DFT code, with UPET 0.3.1 and ASE 3.30 for the paths", "known_error": "For vacancies in eight pure metals in our tests, plain r²SCAN missed measured barriers by 0.12 eV on average."}, "notes": ["The barrier is the least energy, above the lowest form of one isolated vacancy, at which the hops that were found join into one network in three directions. The energy to make the vacancy, its binding to other defects, and zero-point motion are left out.", "The supercell has 64 atoms and repeats every 10.7 Å, with the crystal's lattice held. The vacancy is neutral, since the crystal is a metal.", "The potential's own figures come from structures that the learned potential PET-OMat relaxed and DFT didn't. The potential was trained on PBE.", "Only hops between Mn's own sites were tried, though in an alloy a path through another element's may be lower.", "An element's sites are numbered in the order in which the structure lists them.", "The search follows a limited number of forms and hops, and can miss a lower path.", "Fixed settings of the search for hops, unless a run says otherwise: BFGS relaxes the defect's forms to 0.015 eV/Å or for 150 steps, whichever comes first. Each hop is first relaxed halfway along, in up to 5 of the roomiest ways past the atoms in between. Only hops that may bear on a barrier, and a few more, get a band, by one of those ways. Another way gets one only if its middle lies below that band's top, so a lower way can be missed. A band starts with 5 to 9 images between its ends, and has springs of 1 eV/Å² and the improved tangent. FIRE moves it to 0.3 eV/Å or for 25 steps, and then, with its top image climbing and looser limits for the others, to 0.04 eV/Å or for 80 steps. A band that passes a resting place is split there. A top image that hasn't settled is then moved on its own, by BFGS. A hop is given up if its ends relax to other places, if over 0.12 eV/Å is left on its top image, or if an atom jumps over 2.2 Å between images. In a larger cell BFGS relaxes each form and saddle to 0.01 eV/Å or for 110 steps, with a saddle kept from moving along its unstable mode, or along its band if none is found. It counts as lost there if its fastest atom's distance to one of its 4 nearest neighbours changes by over 0.3 Å. Any band still running 120 minutes into the search is stopped, and so is any relaxation at 180 minutes.", "Fixed settings of the denser bands in PET-OMat: up to 12 hops that still have no saddle, and may decide the easiest path or the barrier that was asked for, get such bands from two starts, and keep the lower. Those have 7 to 35 images between their ends, whatever number the run has set, and springs of 5 eV/Å². FIRE moves them whole for up to 250 steps, and only then do their top images climb, by BFGS. They are given up 220 minutes into the search, and in this potential the search's other two limits on time are 180 minutes longer than usual.", "Fixed settings of DFT's correction of a hop: it takes up to 10 quasi-Newton steps, which start from the potential's force constants and move no atom over 0.2 Å. They end once the next is predicted to change the energy by under 0.02 eV, or 0.06 after the last that is allowed, and that change is added. A saddle whose first forces reach 0.15 eV/Å (rms) is also tested by a step off it, if any step is left.", "The remaining notes are on the crystal's structure and ground state.", "A non-collinear magnetic order, of which none was calculated, may be lower.", "r²SCAN can give a metal moments that are too large, or that the real one lacks, and can choose the wrong order.", "r²SCAN's large moments on Mn made several metals' volumes over 5% too large in our tests."], "caution": "Some of these results are doubtful; see the notes after them.", "values": {"barrier_in_all_three_directions_eV": 1.23, "hops_calculated_in_DFT": [{"between": "Mn3 and Mn1", "length_Å": 2.72, "direction": "along ⟨102⟩", "saddle_above_the_lowest_form_eV": 1.18}, {"between": "Mn2 and Mn1", "length_Å": 2.69, "direction": "along ⟨110⟩", "saddle_above_the_lowest_form_eV": 1.23}], "energy_above_the_lowest_form_eV": {"Mn2": 0.0, "Mn3": 0.09, "Mn1": 0.45}, "neighbours_of_the_moving_atom": {"at_the_limiting_saddle": "4 Ga at 2.52 to 2.94 Å and 3 Mn at 2.58 to 2.92 Å", "nearest_other_atom_there": "Mn at 3.05 Å", "nearest_Ga_there_had_they_not_moved": "2.33 to 3.01 Å", "nearest_Ga_when_it_is_on_its_lattice_site": "4 at 2.71 Å"}, "by_the_learned_potential_alone": {"barrier_in_all_three_directions_without_size_correction_eV": 0.93, "energies_along_the_limiting_hop_without_size_correction_eV": [0.05, 0.27, 0.68, 0.93, 0.77, 0.38, 0.13], "limiting_hop_bows_by_Å": 0.0}}, "structure": {"cell": {"a": 7.321, "b": 7.878, "c": 3.927}, "sites": [["Mn", "2a", 0, 0, 0], ["Mn", "4e", 0.25, 0.25, 0], ["Mn", "4h", 0.2567, 0, 0.5], ["Ga", "2b", 0.5, 0, 0], ["Ga", "4j", 0, 0.2375, 0.5]], "relaxed_in": "r²SCAN", "starting_structure": "a calculated one from the Alexandria database"}, "ground_state": {"method": "r²SCAN", "program": "dft", "energy_above_hull_meV_per_atom": 25, "magnetic_order": "antiferromagnetic"}, "notes_on_the_results": {"notes": ["As the potential relaxes it in this supercell, without DFT, the vacancy is lowest at Mn3. It is 0.05 eV higher at Mn2 and 0.13 eV higher at Mn1.", "The potential's figures are counted from its own lowest form, which it puts 0.05 eV below the one that is lowest in r²SCAN.", "The barrier isn't corrected for the strain between the defect and its periodic copies, which is often worth 0.1 eV. The potential's correction, from a cell of 320 atoms (15.8 Å), wasn't applied, since the potential misses r²SCAN's energy for a form or saddle here by over 0.2 eV. The potential's own barrier is about the same in both cells, at 0.93 and 0.93 eV.", "The supercell's net moment is 2.1 μB with the vacancy at rest, and 4.5 at the saddle, where the moving Mn has 3.8. Each was started from one pattern of spins, and other states of the spins or orbitals, which weren't searched, could shift the barrier. Hops that differ only in the spins of their two sites count as one, so another of them may be lower.", "On the potential's vacancy and saddle, r²SCAN found forces of 0.27 eV/Å (rms). Relaxing them in r²SCAN moved atoms by up to 0.10 Å. That took 2 steps for the vacancy and 2 steps for the saddle.", "Of 11 candidate hops, the potential has a finished band for 3. With no correction for the cell's size, it has the limiting hop's top at 0.93 eV. The lowest hop that this calculation left to the potential is one from Mn2 to Mn3, of 2.78 Å along ⟨012⟩, with its top at 0.99 eV. Those with no finished band include one from Mn2 to Mn2, of 3.94 Å along b, whose roughly relaxed middle lies at 2.29 eV.", "The easiest path, which crosses the crystal in the bc plane, takes 0.99 eV, by a calculation that rests partly on structures which only the potential relaxed.", "For such a defect a potential can be much farther from DFT than for a simple ion in a salt. To the potential this lattice is stretched, with a mean tension of 6.7 GPa, which can shift its own values. PET-OMat takes no spins as input, and learned mostly from parallel ones.", "In the supercell the potential has 0.93 eV for the saddle that limits its own easiest path, and on the same structures, with no atom moved, a second potential, MACE-MPA-0, has 0.83 eV.", "The remaining notes are on the crystal's structure and ground state.", "In its magnetic order, a distortion shifts atoms by up to 0.09 Å, which is averaged out in the structure that is given."]}, "run_times": {"this_property": ["The learned potential PET-OMat, relaxations and nudged elastic bands for a vacancy's hops, then single points of the smaller cell in MACE-MPA-0 (63 atoms, at least 3 paths, minima and saddles relaxed again with 319 atoms): 2.1 min on 16 vCPUs (Intel Xeon).", "The learned potential PET-OMat, finite-difference Hessian to precondition DFT's steps, 5 runs (63 atoms): 33 to 60 s each on 4 vCPUs (AMD EPYC), summing to 3.7 min.", "r²SCAN single point, 17 runs (63 atoms, 4×4×4 k-mesh, spin-polarised): 2.2 to 7.5 min each on 16 vCPUs, summing to 62 min.", "Together these used 17 vCPU-hours."]}}